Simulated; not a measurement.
{"formula": "CaNiPdGa2", "space_group": "I-4m2", "property": "electric field gradients and quadrupole couplings", "method": {"name": "r²SCAN", "program": "dft", "known_error": "In our tests on 74 crystals, 83 quadrupole couplings of various elements lay typically 10% from the measured ones, and within 25% four times in five, though small ones can be far off."}, "caution": "Some of these results are doubtful; see the notes after them.", "structure": {"cell": {"a": 4.064, "c": 10.657}, "sites": [["Ca", "2a", 0, 0, 0], ["Ni", "2c", 0, 0.5, 0.25], ["Pd", "2d", 0, 0.5, 0.75], ["Ga", "4e", 0, 0, 0.3775]], "relaxed_in": "r²SCAN", "starting_structure": "a calculated one from the Alexandria database"}, "values": {"sites": null}, "ground_state": {"method": "r²SCAN", "program": "dft", "energy_above_hull_meV_per_atom": 64, "magnetic_order": "none"}, "notes_on_the_results": {"notes": ["The gradients are for atoms at rest. Vzz is the tensor's principal value of largest size, in 10²¹ V/m², and η its asymmetry. C_Q is the size of eQVzz/h, for ⁶⁹Ga, which has spin 3/2 and Q = +171 mb (Stone, IAEA, INDC(NDS)-0833, 2021). None is given as a value, since a gradient at Ga didn't settle.", "The gradient at Ga didn't settle, since its Vzz of about −0.19 changes by 0.08 on a coarser mesh of k-points.", "Vzz at other sites: Ca −1.00, Ni −1.38, Pd −0.31.", "At another element's site that isn't called unsure, a coarser mesh of k-points may change the gradient by up to a quarter, or by 0.04 × 10²¹ V/m² where it is small."]}, "run_times": {"this_property": ["r²SCAN single point with electric field gradients, 2 runs (5 atoms): 30 s (2,048 k-points) and 53 s (4,608 k-points) on 4 vCPUs (AMD EPYC)."]}}